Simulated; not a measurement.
{"material": "amorphous Sr₀.₇Hf₀.₃O₁.₃ on monolayer MoS₂", "family": "amorphous insulators on monolayer channels", "design": {"channel": "MoS2", "host": "Sr", "guest": "Hf", "share": 0.3, "nitrogen": 0}, "what": "one periodic stack of amorphous Sr₀.₇Hf₀.₃O₁.₃ and monolayer MoS₂, with two interfaces", "formula": "Hf14Mo12Sr33H8O65S24", "method": "A stack is periodic, with one perfect trigonal prismatic sheet of 12 formula units between the two faces of a film of the insulator. The film was melted and quenched alone by the learned potential PET-MAD, with every mass set to 25 u, and four hydrogens on each face, which extra anions balance (two H₂O in an oxide). Restraints kept it within 21 Å, the anions apart, and each hydrogen on an anion near its face. That potential, with D3's dispersion, laid the sheet on the film and set the stack's height. Then r²SCAN+rVV10 relaxed its atoms for up to about eight steps at Γ, and r²SCAN at one other k-point lined up the sheet and the film's middle by the potentials at their atoms. The insulator's edges are medians over 6 cells of the glass alone, which PET-MAD quenched and r²SCAN relaxed. They are from PBE0 with 1/ε∞ of exact exchange, in one snapshot of PET-MAD's zero-point and 300 K vibrations. The sheet is cut from the 2H crystal, as r²SCAN+rVV10 relaxes that. Its edges are the free sheet's in HSE06, each moved as spin–orbit coupling moves r²SCAN's. The code is our DFT code, but for the crystal, the spin–orbit shifts and the glass's ε∞, which are VASP's.", "check_against_measurements": {"summary": "This method failed its check, against 20 barriers for holes by photoemission on MoS₂ and WS₂ of one or more layers. A change of insulator was 1.31 eV off (root mean square), where 0.5 was allowed and predicting no change gives 1.28. The values were 1.0 eV off, and the worst, one each of TiO₂ and ZnO, 2.5 eV. Three changes of channel on silica were 0.95 eV off, against 0.57. Six conduction edges by internal photoemission were from 0.4 eV too low to 1.4 eV too high. These figures are from before hydrogen was tethered to the anions in the melt. The channel's gap, which the barrier for electrons subtracts, is unchecked, as are the density, the permittivity and the bonds.", "properties": {}}, "caveats": ["The barriers rest on the dipoles of the film's faces, which the potential and the assumed amount of hydrogen set, and the standard errors leave that out. The potential feels no long-range field, and nothing keeps a film unpolarised. So a stack's barriers are for the film's middle, between faces whose own can differ by 2 eV. An insulator that is grown on a sheet may meet it quite differently, and its screening of the sheet's gap isn't included.", "A stack has a gap if r²SCAN gives it over 0.3 eV at its one k-point. The others are averaged in, and the mean is unsound if they are the majority.", "By our own rule, a cell is partly crystallised if its cations' strongest Bragg peak is over half a perfect crystal's. Glassy ones have 0.15 to 0.4 of it, and some lie between.", "The hybrid's gaps of these glasses can miss those of real films by about 2 eV either way. Silica's is 9.9 eV against a measured 8.9 (Afanas'ev and Stesmans, 2000).", "The quick quench leaves defects in some films, such as molecules of water, or silicon with under four anions."], "this_stack": {"electron_barrier_ev": null, "hole_barrier_ev": null, "r2scan_gap_at_one_k_point_ev": 0.068}, "mean_of_all_stacks": {"electron_barrier_ev": null, "hole_barrier_ev": null, "percent_with_a_gap": 25.0}, "partly_crystallised": false, "strongest_bragg_peak_of_the_cations": 0.388, "closest_pair_across_without_hydrogen": {"atoms": "S–O", "angstrom": 2.94}, "hydrogens_on_no_anion": 0, "quench_ps": 13.8, "structure_from_learned_potential": {"lattice_angstrom": [[11.0, 0.0, 0.0], [-5.5, 9.526, 0.0], [0.0, 0.0, 26.789]], "sites_fractional": [["Mo", 0.1653, 0.6828, 0.0497], ["S", 0.8335, 0.3505, 0.9914], ["S", 0.8343, 0.3528, 0.1066], ["Mo", 0.3307, 0.0164, 0.0501], ["S", 0.9992, 0.6863, 0.9924], ["S", 0.9988, 0.6836, 0.1076], ["Mo", 0.1661, 0.1831, 0.05], ["S", 0.8332, 0.8505, 0.992], ["S", 0.8317, 0.8502, 0.1083], ["Mo", 0.333, 0.516, 0.0497], ["S", 0.0002, 0.1831, 0.9921], ["S", 0.9995, 0.1843, 0.1079], ["Mo", 0.4985, 0.8485, 0.0501], ["S", 0.167, 0.5166, 0.9919], ["S", 0.1663, 0.5166, 0.1077], ["Mo", 0.4988, 0.3518, 0.0496], ["S", 0.1652, 0.0167, 0.992], ["S", 0.1655, 0.0177, 0.1084], ["Mo", 0.6655, 0.6832, 0.0498], ["S", 0.3319, 0.3489, 0.9913], ["S", 0.3329, 0.3505, 0.1078], ["Mo", 0.8333, 0.0169, 0.0501], ["S", 0.4992, 0.6833, 0.9915], ["S", 0.4988, 0.6828, 0.1079], ["Mo", 0.6669, 0.1852, 0.0495], ["S", 0.3326, 0.8505, 0.992], ["S", 0.3328, 0.8495, 0.1076], ["Mo", 0.8321, 0.5176, 0.0492], ["S", 0.4978, 0.1841, 0.9924], ["S", 0.4997, 0.1851, 0.1074], ["Mo", 0.9994, 0.8516, 0.0504], ["S", 0.6652, 0.5171, 0.9913], ["S", 0.6656, 0.5171, 0.1076], ["Mo", 0.0002, 0.3503, 0.0496], ["S", 0.6638, 0.015, 0.993], ["S", 0.6661, 0.0189, 0.1071], ["O", 0.7173, 0.8356, 0.4984], ["O", 0.3441, 0.0938, 0.6294], ["O", 0.7109, 0.711, 0.816], ["Sr", 0.2556, 0.3654, 0.4943], ["O", 0.182, 0.6617, 0.4178], ["O", 0.7673, 0.2391, 0.2183], ["Hf", 0.9284, 0.2703, 0.4832], ["Sr", 0.4023, 0.728, 0.3917], ["O", 0.752, 0.2147, 0.5236], ["O", 0.7152, 0.9016, 0.3007], ["Hf", 0.5714, 0.6067, 0.7648], ["O", 0.0343, 0.5622, 0.8891], ["O", 0.6048, 0.3216, 0.3594], ["O", 0.9368, 0.3205, 0.3321], ["O", 0.3399, 0.3894, 0.6625], ["Hf", 0.6068, 0.3002, 0.7933], ["Sr", 0.905, 0.667, 0.8407], ["O", 0.123, 0.6803, 0.7978], ["O", 0.5479, 0.9385, 0.5698], ["O", 0.6807, 0.1602, 0.8067], ["Sr", 0.2924, 0.9325, 0.7889], ["O", 0.4327, 0.5547, 0.5564], ["O", 0.7829, 0.0866, 0.8891], ["O", 0.047, 0.8402, 0.4841], ["Sr", 0.7283, 0.4701, 0.4268], ["O", 0.3895, 0.9057, 0.708], ["O", 0.3708, 0.231, 0.5046], ["O", 0.3562, 0.7457, 0.2827], ["Sr", 0.8186, 0.8535, 0.6778], ["O", 0.1944, 0.6111, 0.7], ["O", 0.968, 0.9614, 0.3572], ["O", 0.3166, 0.1999, 0.335], ["Sr", 0.5849, 0.3122, 0.5427], ["Sr", 0.4695, 0.4512, 0.3474], ["Sr", 0.1779, 0.3762, 0.7252], ["Hf", 0.8271, 0.787, 0.3194], ["Sr", 0.8438, 0.0639, 0.2244], ["Sr", 0.8679, 0.7202, 0.5544], ["O", 0.4011, 0.5539, 0.2249], ["O", 0.053, 0.5805, 0.2287], ["O", 0.0107, 0.1422, 0.5129], ["O", 0.771, 0.0501, 0.6585], ["Sr", 0.0811, 0.8066, 0.3945], ["O", 0.7011, 0.3937, 0.8659], ["O", 0.2349, 0.7327, 0.5805], ["O", 0.4952, 0.0064, 0.3956], ["O", 0.9244, 0.5728, 0.5996], ["Sr", 0.8072, 0.4113, 0.2903], ["Hf", 0.0706, 0.4711, 0.3839], ["Hf", 0.5334, 0.7463, 0.2612], ["O", 0.0796, 0.4229, 0.5282], ["O", 0.1021, 0.338, 0.8106], ["O", 0.8066, 0.1004, 0.4353], ["O", 0.6075, 0.8158, 0.7387], ["Sr", 0.5471, 0.0522, 0.6432], ["Sr", 0.9149, 0.9592, 0.4481], ["O", 0.9793, 0.7904, 0.2775], ["O", 0.572, 0.2487, 0.7146], ["O", 0.9478, 0.3925, 0.6954], ["Sr", 0.2452, 0.2122, 0.8185], ["Sr", 0.1758, 0.047, 0.5444], ["O", 0.6016, 0.8747, 0.2063], ["Hf", 0.52, 0.5515, 0.6268], ["O", 0.4992, 0.4077, 0.7851], ["O", 0.8241, 0.4566, 0.7766], ["Sr", 0.7313, 0.0954, 0.3532], ["Sr", 0.0674, 0.4798, 0.6139], ["Sr", 0.1481, 0.8382, 0.6459], ["O", 0.2436, 0.9045, 0.2187], ["Sr", 0.1614, 0.4416, 0.26], ["Hf", 0.448, 0.1179, 0.3473], ["O", 0.2475, 0.1596, 0.7319], ["O", 0.6722, 0.5405, 0.5044], ["O", 0.0929, 0.3283, 0.4269], ["O", 0.0688, 0.1924, 0.2578], ["Sr", 0.1, 0.2112, 0.3517], ["Sr", 0.7701, 0.4844, 0.6703], ["O", 0.9716, 0.7059, 0.7091], ["O", 0.0484, 0.6051, 0.3291], ["Sr", 0.1017, 0.6412, 0.5012], ["Sr", 0.6616, 0.908, 0.8232], ["Sr", 0.5408, 0.0734, 0.8876], ["Sr", 0.5879, 0.0001, 0.4798], ["Sr", 0.2571, 0.6107, 0.846], ["O", 0.2544, 0.922, 0.3251], ["Sr", 0.8115, 0.0037, 0.5745], ["Hf", 0.4059, 0.7379, 0.7112], ["O", 0.3774, 0.5889, 0.7668], ["Sr", 0.7872, 0.1803, 0.7275], ["Sr", 0.5086, 0.0303, 0.2112], ["Sr", 0.9016, 0.3242, 0.8529], ["O", 0.9205, 0.4318, 0.4403], ["O", 0.6337, 0.5981, 0.6959], ["O", 0.9957, 0.9214, 0.6098], ["O", 0.2479, 0.486, 0.3467], ["O", 0.496, 0.5721, 0.4266], ["O", 0.4345, 0.1589, 0.8308], ["O", 0.5606, 0.3915, 0.6225], ["Hf", 0.3934, 0.2407, 0.6795], ["Sr", 0.1626, 0.0445, 0.2699], ["Hf", 0.0174, 0.5741, 0.7394], ["O", 0.1022, 0.945, 0.8417], ["O", 0.4367, 0.6898, 0.6428], ["O", 0.4311, 0.8562, 0.8453], ["Hf", 0.5669, 0.6428, 0.4936], ["O", 0.6275, 0.6382, 0.2906], ["Hf", 0.1656, 0.7526, 0.281], ["O", 0.4225, 0.7332, 0.4927], ["O", 0.5583, 0.1165, 0.2914], ["O", 0.6879, 0.727, 0.6034], ["Hf", 0.4115, 0.7412, 0.5682], ["O", 0.8174, 0.6725, 0.3761], ["H", 0.0464, 0.5978, 0.194], ["H", 0.1935, 0.8707, 0.1877], ["H", 0.4433, 0.5101, 0.2063], ["H", 0.8093, 0.293, 0.1885], ["H", 0.1202, 0.9503, 0.8771], ["H", 0.6383, 0.3954, 0.8904], ["H", 0.8246, 0.0657, 0.9168], ["H", 0.0255, 0.5591, 0.9247]]}, "structure_after_r2scan": {"lattice_angstrom": [[11.0, 0.0, 0.0], [-5.5, 9.526, 0.0], [0.0, 0.0, 26.789]], "sites_fractional": [["Mo", 0.1813, 0.7448, 0.0493], ["S", 0.8467, 0.4114, 0.9928], ["S", 0.8505, 0.4147, 0.1081], ["Mo", 0.3483, 0.0798, 0.0502], ["S", 0.0148, 0.7462, 0.9915], ["S", 0.0163, 0.7463, 0.1082], ["Mo", 0.1824, 0.2461, 0.0502], ["S", 0.849, 0.9129, 0.9922], ["S", 0.8493, 0.913, 0.1087], ["Mo", 0.3508, 0.58, 0.05], ["S", 0.0155, 0.246, 0.9918], ["S", 0.0161, 0.2469, 0.1086], ["Mo", 0.5164, 0.9114, 0.05], ["S", 0.1841, 0.579, 0.9918], ["S", 0.1836, 0.5796, 0.1077], ["Mo", 0.5153, 0.413, 0.0505], ["S", 0.1822, 0.0796, 0.9918], ["S", 0.1821, 0.0796, 0.1087], ["Mo", 0.6819, 0.7465, 0.0504], ["S", 0.3493, 0.4125, 0.9918], ["S", 0.3487, 0.413, 0.1085], ["Mo", 0.8494, 0.0798, 0.0504], ["S", 0.5169, 0.7462, 0.9914], ["S", 0.5157, 0.7457, 0.1088], ["Mo", 0.6816, 0.2465, 0.0511], ["S", 0.349, 0.9128, 0.9917], ["S", 0.349, 0.9112, 0.1069], ["Mo", 0.849, 0.5803, 0.0502], ["S", 0.5154, 0.2463, 0.9924], ["S", 0.5142, 0.2457, 0.1091], ["Mo", 0.016, 0.9131, 0.0502], ["S", 0.6819, 0.5796, 0.9921], ["S", 0.6823, 0.58, 0.1086], ["Mo", 0.016, 0.4128, 0.05], ["S", 0.6818, 0.081, 0.9933], ["S", 0.6826, 0.079, 0.1083], ["O", 0.7249, 0.8112, 0.5041], ["O", 0.3284, 0.0601, 0.6253], ["O", 0.6934, 0.6791, 0.8173], ["Sr", 0.2375, 0.3411, 0.4995], ["O", 0.1864, 0.6427, 0.4164], ["O", 0.7659, 0.2761, 0.2185], ["Hf", 0.9174, 0.2571, 0.4837], ["Sr", 0.4097, 0.7261, 0.3872], ["O", 0.7399, 0.2186, 0.5186], ["O", 0.7209, 0.8991, 0.3077], ["Hf", 0.5496, 0.5687, 0.7675], ["O", 0.0125, 0.5289, 0.8902], ["O", 0.6117, 0.3101, 0.3617], ["O", 0.9421, 0.3047, 0.3278], ["O", 0.3167, 0.3568, 0.6527], ["Hf", 0.5839, 0.2572, 0.7883], ["Sr", 0.8904, 0.6393, 0.8355], ["O", 0.1027, 0.6364, 0.7982], ["O", 0.5528, 0.9241, 0.5747], ["O", 0.6583, 0.1199, 0.8025], ["Sr", 0.2687, 0.888, 0.787], ["O", 0.4291, 0.5392, 0.5552], ["O", 0.7564, 0.0528, 0.8904], ["O", 0.0358, 0.8115, 0.4838], ["Sr", 0.7355, 0.4629, 0.4286], ["O", 0.3699, 0.8662, 0.7083], ["O", 0.3407, 0.1947, 0.502], ["O", 0.3706, 0.7422, 0.2842], ["Sr", 0.8036, 0.8126, 0.6838], ["O", 0.1751, 0.5736, 0.6993], ["O", 0.9738, 0.9425, 0.3608], ["O", 0.3323, 0.1981, 0.3288], ["Sr", 0.5593, 0.2822, 0.5404], ["Sr", 0.4892, 0.4526, 0.3444], ["Sr", 0.166, 0.3422, 0.7189], ["Hf", 0.8377, 0.7795, 0.3172], ["Sr", 0.8474, 0.1131, 0.2485], ["Sr", 0.8522, 0.6883, 0.5532], ["O", 0.4257, 0.5758, 0.219], ["O", 0.0834, 0.5878, 0.2247], ["O", 0.0002, 0.1295, 0.5182], ["O", 0.7703, 0.0162, 0.6666], ["Sr", 0.0837, 0.7904, 0.3927], ["O", 0.6641, 0.3229, 0.8688], ["O", 0.2357, 0.7149, 0.5804], ["O", 0.4918, 0.9997, 0.3985], ["O", 0.9298, 0.5684, 0.6051], ["Sr", 0.8229, 0.4343, 0.2977], ["Hf", 0.0784, 0.4537, 0.3827], ["Hf", 0.5556, 0.7635, 0.2606], ["O", 0.069, 0.4097, 0.5274], ["O", 0.0415, 0.2733, 0.7974], ["O", 0.7945, 0.0763, 0.4421], ["O", 0.5829, 0.7721, 0.7405], ["Sr", 0.551, 0.0286, 0.6531], ["Sr", 0.9181, 0.9515, 0.4521], ["O", 0.9918, 0.7855, 0.2759], ["O", 0.5439, 0.2197, 0.7123], ["O", 0.9203, 0.3599, 0.6912], ["Sr", 0.2267, 0.1775, 0.8118], ["Sr", 0.1634, 0.0176, 0.5482], ["O", 0.6296, 0.9082, 0.2096], ["Hf", 0.5069, 0.5249, 0.6259], ["O", 0.4859, 0.3758, 0.7932], ["O", 0.8041, 0.4177, 0.7771], ["Sr", 0.7347, 0.0967, 0.362], ["Sr", 0.06, 0.4583, 0.6135], ["Sr", 0.1332, 0.8, 0.6464], ["O", 0.2617, 0.9068, 0.2176], ["Sr", 0.1887, 0.4493, 0.2607], ["Hf", 0.4543, 0.1096, 0.3464], ["O", 0.2313, 0.1439, 0.7257], ["O", 0.6481, 0.5112, 0.5036], ["O", 0.0863, 0.3031, 0.4268], ["O", 0.0857, 0.1955, 0.257], ["Sr", 0.1174, 0.1985, 0.3524], ["Sr", 0.7526, 0.4508, 0.6693], ["O", 0.9551, 0.6738, 0.7132], ["O", 0.0712, 0.5966, 0.326], ["Sr", 0.1162, 0.6351, 0.4997], ["Sr", 0.6404, 0.8754, 0.8228], ["Sr", 0.5183, 0.0473, 0.8847], ["Sr", 0.5773, 0.9886, 0.4836], ["Sr", 0.2392, 0.58, 0.8468], ["O", 0.2623, 0.9174, 0.3249], ["Sr", 0.81, 0.9761, 0.5803], ["Hf", 0.3859, 0.6992, 0.7119], ["O", 0.3518, 0.5442, 0.7682], ["Sr", 0.8248, 0.1561, 0.7373], ["Sr", 0.5264, 0.0542, 0.2109], ["Sr", 0.8741, 0.2915, 0.8519], ["O", 0.9196, 0.4117, 0.435], ["O", 0.605, 0.5518, 0.6985], ["O", 0.9827, 0.8917, 0.6098], ["O", 0.2567, 0.4685, 0.3477], ["O", 0.5261, 0.5931, 0.4193], ["O", 0.4064, 0.113, 0.8243], ["O", 0.5455, 0.3626, 0.6205], ["Hf", 0.3758, 0.2123, 0.6722], ["Sr", 0.1698, 0.0389, 0.2656], ["Hf", 0.997, 0.5339, 0.7387], ["O", 0.077, 0.9085, 0.8361], ["O", 0.4263, 0.6624, 0.6434], ["O", 0.4085, 0.8203, 0.8464], ["Hf", 0.5621, 0.6322, 0.4907], ["O", 0.6422, 0.642, 0.2836], ["Hf", 0.1835, 0.7513, 0.2799], ["O", 0.4247, 0.7235, 0.4936], ["O", 0.5723, 0.1014, 0.2938], ["O", 0.684, 0.6977, 0.6087], ["Hf", 0.4136, 0.7269, 0.5701], ["O", 0.8237, 0.6363, 0.3633], ["H", 0.0806, 0.6042, 0.1897], ["H", 0.2118, 0.8636, 0.1873], ["H", 0.4789, 0.5303, 0.2113], ["H", 0.8186, 0.3397, 0.1919], ["H", 0.1011, 0.92, 0.8711], ["H", 0.6101, 0.3607, 0.8834], ["H", 0.8014, 0.0281, 0.916], ["H", 0.9922, 0.5225, 0.9253]]}, "definitions": "The barrier for holes is the channel's valence edge less the insulator's, and that for electrons is the insulator's conduction edge less the channel's. By our own rule, the glass's valence edge passes over one filled level for every 20 anions, which in oxides usually puts it 0.2 to 0.7 eV under the highest, and with nitrogen can put it further. Its conduction edge passes over up to as many empty levels that are spread over fewer than ten atoms.", "notes_on_the_results": {"why_null": "Most of this design's stacks have no gap, so charge can cross their interfaces and pin the line-up. The mean barriers are left null, as are those of each stack with no gap."}, "run_times": ["r²SCAN and HSE06 on the channel in our DFT code, 2 runs (3 to 12 atoms): 8 to 30 s each on 16 vCPUs (AMD EPYC, Intel Xeon).", "melt, quench and vibrations of the glass with PET-MAD, 6 runs (99 atoms): 1,727 to 2,499 s each on 4 vCPUs (AMD EPYC).", "r²SCAN relaxation of the glass in our DFT code, 6 runs (99 atoms): 224 to 1,028 s each on 16 vCPUs (AMD EPYC, Intel Xeon).", "levels of the glass in our DFT code, once with HSE06 and twice with dielectric-dependent PBE0, 6 runs (99 atoms): 492 to 1,170 s each on 16 vCPUs (AMD EPYC, Intel Xeon).", "melt and quench of the film with PET-MAD, 16 runs (120 atoms): 1,386 to 1,909 s each on 4 vCPUs (AMD EPYC).", "relaxation of the sheet on the film with PET-MAD and D3, 16 runs (156 atoms): 379 to 689 s each on 4 vCPUs (AMD EPYC).", "r²SCAN+rVV10 relaxation of the stack in our DFT code, 16 runs (156 atoms): 99 to 565 s each on 16 vCPUs (AMD EPYC, Intel Xeon)."]}